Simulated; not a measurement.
{"formula": "K2TeS4", "space_group": "C2/m", "property": "orbital make-up of the electronic states", "method": {"name": "r²SCAN+rVV10, with Löwdin's projections of the states", "program": "our DFT code", "known_error": "In our tests on 61 crystals, our DFT code and VASP agreed within 0.05 eV on a centre and 1 point on a share nine times in ten, but another choice of orbitals often changes a share by 10 to 60% of itself, and typically moves a centre by 0.1 eV, or by 0.3 for an early metal's d and 0.7 for a metal's p."}, "notes": ["Our DFT code projects the states on free atoms' orbitals, made orthogonal by Löwdin's method, and our own script averages over energy, so counts and shares are approximate.", "A shell's centre is the mean energy of the middle 80% of its filled states, over all its element's atoms, and its marks are the means around their 10% and 90% points. Its count includes its share of the bonds, so a formally empty shell has one too.", "Energies are from the valence-band top, and states are counted down to −17 eV. A shell may have gaps between its marks, so its centre is a mean and needn't be a level. Weight in a distant band can pull a mark far out, and the centre too.", "The shares of the highest filled and the lowest empty state are means over any states that are degenerate with them. Those within 0.3 eV can differ, since a flatter band nearby can outweigh that state.", "The rest of the states lies in shells that aren't named, such as most elements' outer s, or in no orbital, as between the atoms. Most metals' empty p shells aren't projected on, so their neighbours' counts and shares take in part of that weight.", "These states are calculated without spin–orbit coupling, which would split Te 5p.", "The remaining notes are on the crystal's structure and ground state.", "The gap in r²SCAN+rVV10 is typically 20 to 30% too narrow, by our tests."], "structure": {"cell": {"a": 10.257, "b": 7.982, "c": 4.937, "beta": 113.99}, "sites": [["K", "4i", 0.3236, 0, 0.6867], ["Te", "2a", 0, 0, 0], ["S", "8j", 0.0788, 0.243, 0.7153]], "relaxed_in": "r²SCAN+rVV10", "starting_structure": "a calculated one, made by putting other elements into a structure from the Materials Project or the Crystallography Open Database and relaxing it with the learned potential PET-OMat"}, "values": {"filled_shells": {"K 3p": {"electrons_per_atom": 6.0, "centre_eV": -13.53, "lower_mark_eV": -13.7, "upper_mark_eV": -13.4}, "Te 5s": {"electrons_per_atom": 1.9, "centre_eV": -10.55, "lower_mark_eV": -13.1, "upper_mark_eV": -4.0}, "Te 5p": {"electrons_per_atom": 3.7, "centre_eV": -2.81, "lower_mark_eV": -7.3, "upper_mark_eV": -1.1}, "S 3p": {"electrons_per_atom": 4.5, "centre_eV": -3.01, "lower_mark_eV": -6.9, "upper_mark_eV": -0.5}}, "shares_within_0.3_eV_of_the_valence_band_top_percent": {"S 3p": 87, "Te 5s": 4, "Te 5p": 4, "the rest": 5}, "shares_within_0.3_eV_of_the_conduction_band_bottom_percent": {"S 3p": 50, "Te 5p": 28, "the rest": 22}, "shares_of_the_highest_filled_state_percent": {"S 3p": 88, "Te 5s": 4, "Te 5p": 3, "the rest": 5}, "shares_of_the_lowest_empty_state_percent": {"S 3p": 58, "Te 5p": 22, "the rest": 20}}, "ground_state": {"method": "r²SCAN+rVV10", "program": "our DFT code", "energy_above_hull_meV_per_atom": 12, "magnetic_order": "none"}, "notes_on_the_results": {"notes": ["The highest energy at which K 3p holds most of the states is −13.32 eV, and the next band begins 0.60 eV above that."]}, "run_times": {"this_property": ["Our DFT code, r²SCAN+rVV10 single point with density of states (7 atoms, 96 k-points, 972-point k-mesh for the density of states): 14 s on 16 vCPUs (Intel Xeon)."]}}